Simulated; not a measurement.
{"formula": "BaPdAuSn2", "space_group": "P4/nmm", "property": "Mössbauer parameters", "of": {"nucleus": "119Sn"}, "method": {"name": "r²SCAN", "program": "dft", "known_error": "In our tests its isomer shifts missed 27 measured ones by 0.12 mm/s on average, and its splittings were typically a quarter off, and too large for tin(II)."}, "notes": ["The parameters are for atoms at rest. Velocities are for the γ ray of 23.87 keV. The splitting has the sign of eQVzz, for the excited level's tabulated quadrupole moment Q of −132 mb (Stone, IAEA, INDC(NDS)-0833, 2021). A site's number counts its element's sites in the structure's order.", "The isomer shift is against CaSnO₃ or SnO₂, from the density at the nucleus by a straight line that is fitted to the measured shifts of 27 sites. How well it ranks similar crystals hasn't been tested.", "Spin–orbit coupling is left out, which can move the gradients at and beside Au and Sn. In our tests it moved some heavy elements' by next to nothing, and Bi's in Bi₂Se₃ by over half."], "values": {"sites": {"Sn1": {"isomer_shift_mm_per_s": 1.98, "quadrupole_splitting_mm_per_s": 0.91, "Vzz_1e21_V_per_m2": -11.0, "asymmetry": 0, "Vzz_axis": "along c"}, "Sn2": {"isomer_shift_mm_per_s": 2.03, "quadrupole_splitting_mm_per_s": -0.05}}, "mean_isomer_shift_mm_per_s": 2.0}, "structure": {"origin_choice": 2, "cell": {"a": 4.823, "c": 10.878}, "sites": [["Ba", "2c", 0.25, 0.25, 0.2461], ["Pd", "2c", 0.25, 0.25, 0.619], ["Au", "2a", 0.75, 0.25, 0], ["Sn", "2b", 0.75, 0.25, 0.5], ["Sn", "2c", 0.25, 0.25, 0.8676]], "relaxed_in": "r²SCAN", "starting_structure": "a calculated one from the Open Quantum Materials Database"}, "ground_state": {"method": "r²SCAN", "program": "dft", "energy_above_hull_meV_per_atom": 0, "magnetic_order": "none"}, "notes_on_the_results": {"notes": ["At Sn2, a coarser mesh of k-points changes the quadrupole splitting by 0.02 mm/s.", "So its gradient, in 10²¹ V/m², isn't given as a value: Vzz = +0.63 along c (towards a neighbouring Pd) and η = 0.", "By Löwdin's projections, Sn1's valence shell holds 1.42 s and 2.66 p electrons, of which the p orbital along the axis of Vzz holds 0.99 electrons, and the two across it 0.83 each on average; Sn2's valence shell holds 1.49 s and 2.89 p electrons, of which the p orbital along the axis of Vzz holds 0.93 electrons, and the two across it 0.98 each on average. These counts move charge from anions to cations, so they compare only between sites with like neighbours, and to about 0.03 electron. In our tests an imbalance of under 0.2 electron followed the gradient poorly. In a few test crystals an s electron was worth about +3.6 mm/s of shift, and a p electron −0.4."]}, "run_times": {"this_property": ["r²SCAN single point with electric field gradients (10 atoms, 1,568 k-points): 20 s on 16 vCPUs (AMD EPYC).", "r²SCAN single point with electric field gradients (10 atoms, 726 k-points): 38 s on 4 vCPUs (AMD EPYC).", "r²SCAN single point (10 atoms, 384 k-points): 36 s on 4 vCPUs (AMD EPYC).", "Together these used 10 vCPU-minutes."]}}